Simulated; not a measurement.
{"film": "amorphous In–Ga–Zn oxide (In:Ga:Zn = 3:1:2)", "defect": "one added H", "method": "Plane-wave PAW DFT in VASP 6.6.1, with the potentials In_d, Ga_d_GW, Zn, O and H, at 450 eV, in a periodic amorphous cell of about 72 metal atoms, made self-consistent at the one k-point (¼, ¼, ¼). Each run begins with a rough one in PBEsol, which in a charged cell gives a BRMIX warning, as it starts from neutral atoms. Every run is a single point at a structure that r²SCAN relaxed in our DFT code, in a cell that a learned potential had quenched. A defect's structure is a minimum from a search about one site. It needn't be the lowest there, nor its charge the stable one. The cell has one defect for about 100 O, and a uniform background cancels any charge. Its O are matched to the perfect film's by the least movement, which also names any vacant site, and a distance from the defect is from the nearest of that site and its H. r²SCAN and LAK are meta-GGAs, and HSE06 is a screened hybrid. A shift is a core electron's binding energy, as XPS sees it, less its element's mean in the perfect cell. An initial-state shift has no hole, and is that of the depth of r²SCAN's 1s level, for the metals too. A shift with the hole comes from the cost in total energy of taking an electron from one atom's O 1s, In 3d, Ga 2p or Zn 2p shell and out of the cell, while the valence electrons relax, without spin, and the atoms and the other core electrons are held. That cost less the 1s level's depth is set against its mean over eight O, or two atoms of that metal, drawn at random from the perfect cell, and the difference is added to the initial-state shift. A defect's cell is aligned with the perfect one on the levels of the half of the atoms that lie furthest from the defect. The atoms described are any hydroxyl's O, the nearest metal to any H on metal and, where electrons are trapped, the nearby metal or pair of metals whose spheres gain most s electrons in r²SCAN. Beside an H, those must also match the metals that hold the electrons in our DFT code. If that leaves no O or no metal, the most changed one is added, which is that within 4 Å whose 1s level the defect moves most, up or down. In, Ga and Zn count as bonded to O within 2.65, 2.35 and 2.5 Å, and to H within 2.45, 2.2 and 2.25, and H to O within 1.3.", "film's_making": "The film is modelled by 7 cubic, periodic and stoichiometric cells of 168 atoms, with no surface and no hydrogen of their own. A learned potential cooled each from a melt, at 10 K/ps from 1,900 to 700 K, at no pressure. 1 more of this film's cells was dropped for beginning to crystallise. r²SCAN relaxed the cells to zero pressure, though a cube keeps a shear stress of about 1 GPa, and aged them: it put a vacancy (neutral, and +2) or a proton at each O, or a hydride beside each metal atom, relaxed, undid that and relaxed again, and kept any form that was over 0.04 eV lower with no O–O or metal–metal bond. A wider search can still find lower ones. A sputtered or ALD film isn't made so, and its structure may differ.", "known_errors": "An initial-state shift can have the wrong sign beside a defect: in our first 450 or so defects, r²SCAN's hole added 0.4 to 1.0 eV at a hydroxyl, and took 0.3 to 1.0 eV from a metal with trapped electrons, 0.2 ± 0.1 from a hydride's metal and 0.1 ± 0.2 from an O beside a vacancy. Beside a charged defect that was alone, with no free carriers, the shifts would be roughly 0.2 eV higher for each positive charge and lower for each negative one, which can be 100% of them, and that isn't added. The few drawn atoms leave the zero of the shifts with a hole unsure by about 0.04 eV, or 8% of a shift of 0.5 eV. In five defects' cells, a cutoff of 600 eV or four k-points moved r²SCAN's shifts by at most 0.01 eV, or 2% of their mean size. Between gases, such shifts were within about 5% of those of PySCF with all electrons, though each metal had only two or three gases. No larger cell was tried, and no second code has repeated a film.", "lab_check": "Against hydroxyls' measured O 1s shifts in eight crystalline hydroxides and oxyhydroxides, r²SCAN's were 14% (0.16 eV) off on average, mostly too small, which passes our bar of 25%. LAK's and HSE06's were 12% off. In amorphous InGaZnO₄, ZnGa₂O₄ and ZnAl₂O₄, seven separations of O 1s from a metal's line, less the same in that metal's own oxide, were 92% (0.23 eV) off in r²SCAN, which misses that bar, though the sources themselves scatter by 0.1 to 0.3 eV. The shifts of metal–metal bonds in GaSe and InSe had the right sign and were 33% too small, but are too few for a test. No shift at a vacancy or a hydride was checked.", "series": "XPS shifts: added H atoms in amorphous In–Ga–Zn oxide (In:Ga:Zn = 3:1:2)", "cell": {"name": "cell 3, site 78", "atoms_with_no_defect": "In36 Ga12 Zn24 O96", "side_Å": 13.04, "film's_density_g/cm³": 6.19}, "charge": "+1", "hydrogen_is": "a hydroxyl", "atoms_within_4_Å_of_the_defect_or_described_below,_by_their_numbers_in_this_cell,_xyz_in_Å": "H 168: 0.00 0.00 0.00; O 91: -0.47 0.56 0.65; O 72: -0.05 -0.73 -1.67; Zn 65: 0.59 2.32 0.42; In 10: -1.14 1.20 -2.08; In 7: -1.31 -0.55 2.25; In 35: -1.65 -1.94 -0.90; O 143: 0.44 2.37 -1.49; O 95: -2.80 -0.06 -1.45; O 164: -2.80 -1.49 0.89; Ga 40: 1.12 -0.88 -3.05; O 131: 2.14 2.11 1.59; O 110: 0.41 -0.04 3.50; O 97: -0.56 -3.53 0.02; O 102: 3.54 -0.61 0.14; Zn 66: -3.59 0.31 0.27; O 154: -0.52 -2.44 2.68; Zn 54: 1.67 -1.48 3.07; Ga 41: 1.48 1.47 3.28", "atoms": [{"line": "O 1s of atom 91", "is": "a hydroxyl's O", "neighbours_(and_how_many_O_each_metal_has)": "Zn at 2.07 Å (4 O), In at 2.12 Å (5 O); H at 0.981 Å", "from_the_defect_Å": 0.98, "in_the_perfect_film": "Zn at 1.96 Å (4 O), In at 2.07 Å (5 O), In at 2.34 Å (6 O)", "moved_from_there_Å": 0.52, "initial-state_shift_in_r²SCAN_eV": 0.63, "of_which_the_change_from_the_perfect_film_eV": 1.34, "shift_with_the_hole_eV": {"r²SCAN": 1.28, "LAK": 1.46, "HSE06": 1.28}}, {"line": "In 3d of atom 10", "is": "the most changed metal within 4 Å", "neighbours": "O at 2.06, 2.12, 2.17, 2.20 and 2.25 Å; nearest metal Zn at 3.04 Å", "from_the_defect_Å": 2.66, "in_the_perfect_film": "O at 2.10, 2.16, 2.19, 2.22, 2.26 and 2.34 Å; nearest metal Zn at 3.01 Å", "moved_from_there_Å": 0.32, "initial-state_shift_in_r²SCAN_eV": 0.01, "of_which_the_change_from_the_perfect_film_eV": 0.38, "shift_with_the_hole_eV": {"r²SCAN": -0.02, "LAK": 0.0, "HSE06": -0.03}}], "other_atoms_within_4_Å": {"columns": "the atom (and its neighbours), its distance from the defect in Å, its initial-state shift in r²SCAN, and the change in that from the perfect film, in eV", "rows": ["O 72 (In2Ga) 1.83 0.23 0.34", "Zn 65 (4 O) 2.43 -0.06 0.27", "In 7 (5 O) 2.66 0.24 0.33", "In 35 (5 O) 2.70 0.32 0.12", "O 143 (In2Zn, was In3Zn) 2.83 -0.62 0.08", "O 95 (In2Zn2) 3.15 0.05 0.26", "O 164 (In3Zn) 3.29 0.36 0.24", "Ga 40 (4 O) 3.37 0.09 0.15", "O 131 (GaZn3) 3.40 0.56 0.03", "O 110 (InGaZn2, was InGaZn) 3.52 -0.17 0.00", "O 97 (In2Zn) 3.58 -0.26 0.01", "O 102 (InGaZn) 3.59 0.25 0.02", "Zn 66 (4 O) 3.62 0.09 0.11", "O 154 (In2Zn2, was In2Zn) 3.66 0.24 0.20", "Zn 54 (5 O, was 3 O) 3.79 0.59 -0.14", "Ga 41 (5 O) 3.88 -0.05 -0.01"]}, "initial-state_shifts_in_r²SCAN_of_the_cell's_95_O_other_than_a_hydroxyl's": {"mean_change_from_the_perfect_film_of_the_9_within_4_Å_eV": 0.13, "greatest_eV": {"here": 0.95, "at_the_same_sites_in_the_perfect_film": 0.95}, "number_over_+0.8_eV": {"here": 2, "at_the_same_sites_in_the_perfect_film": 2}}, "rough_addition_to_the_shifts_beside_the_defect_if_it_were_alone,_with_no_background_or_free_carriers,_as_a_point_charge_in_the_film's_calculated_static_permittivity_eV": 0.18, "mean_seconds_for_one_hole_on_16_vCPUs,_with_the_last_two_starting_from_r²SCAN's_orbitals": {"the start in PBEsol": 225, "r²SCAN": 416, "LAK": 656, "HSE06": 2896}, "run_times": ["r²SCAN ground state, with core levels and field gradients, in VASP, 2 runs (168 to 169 atoms): 530 to 730 s each on 16 vCPUs (Intel Xeon).", "single points with a core hole in r²SCAN, then LAK, then HSE06, in VASP, 2 runs (169 atoms): 3,922 to 4,468 s each on 16 vCPUs (AMD EPYC, Intel Xeon).", "LAK ground state, with core levels and field gradients, in VASP (169 atoms): 500 s on 16 vCPUs (Intel Xeon).", "HSE06 ground state, with core levels and field gradients, in VASP (169 atoms): 3,197 s on 16 vCPUs (AMD EPYC)."]}